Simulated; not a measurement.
{"formula": "C5H18CeClO10", "space_group": "P-1", "property": "Bader charges", "method": {"name": "r²SCAN+rVV10, with Bader's analysis of the density", "program": "our DFT code", "known_error": "In our tests on over 100 crystals, our DFT code's and VASP's mean charges of an element differed by 0.01 e in the median, and by about 0.3 e at most, in perchlorates, where our DFT code's match a calculation with all the electrons."}, "notes": ["Sites are numbered by element in the order of the structure's list, and are given only where an element's atoms differ by 0.05 e or more.", "A Bader charge is not an oxidation state: in a salt it's usually smaller, and in an alloy it also counts how the atoms share the space.", "Our own script averages the atoms' charges, and gives any maximum of the density on a bond between two like atoms of a non-metal or metalloid to those atoms.", "The remaining notes are on the crystal's structure and ground state.", "r²SCAN leaves the 4f electron of trivalent Ce at the Fermi level, which can make an insulator a metal. A partly filled 4f shell has several states in r²SCAN, and a calculation can end in one that is up to 0.1 eV per atom above the lowest.", "r²SCAN+rVV10 can choose the wrong magnetic order, or give one to a crystal that really has none."], "caution": "The crystal's structure or ground state is in some doubt; see the notes after the results.", "values": {"mean_charges_e": {"Ce": 2.33, "H": 0.43, "C": 0.68, "O": -1.27, "Cl": -0.75}, "charges_of_unlike_sites_e": {"H1": 0.64, "H2": 0.65, "H3": 0.64, "H4": 0.05, "H5": 0.6, "H6": 0.64, "H7": 0.61, "H8": 0.04, "H9": 0.64, "H10": 0.61, "H11": 0.61, "H12": 0.6, "H13": 0.02, "H14": 0.6, "H15": 0.03, "H16": 0.05, "H17": 0.64, "H18": 0.05, "C1": 1.69, "C2": -0.01, "C3": 1.67, "C4": 0.04, "C5": -0.01, "O1": -1.29, "O2": -1.25, "O3": -1.28, "O4": -1.26, "O5": -1.29, "O6": -1.3, "O7": -1.25, "O8": -1.25, "O9": -1.27, "O10": -1.25}, "mean_basin_volumes_Å3": {"Ce": 16.8, "H": 3.2, "C": 6.9, "O": 17.0, "Cl": 30.9}}, "structure": {"cell": {"a": 7.839, "b": 8.603, "c": 10.346, "alpha": 110.27, "beta": 95.92, "gamma": 103.27}, "sites": [["Ce", "2i", 0.0247, 0.0732, 0.2128], ["H", "2i", 0.0274, 0.4997, 0.2669], ["H", "2i", 0.0447, 0.2421, 0.6987], ["H", "2i", 0.0213, 0.338, 0.5147], ["H", "2i", 0.1189, 0.4399, 0.9174], ["H", "2i", 0.1976, 0.6601, 0.3328], ["H", "2i", 0.2063, 0.4197, 0.4865], ["H", "2i", 0.2313, 0.2029, 0.6898], ["H", "2i", 0.2658, 0.5786, 0.0796], ["H", "2i", 0.3001, 0.7887, 0.6592], ["H", "2i", 0.3183, 0.9383, 0.3252], ["H", "2i", 0.3347, 0.0996, 0.4595], ["H", "2i", 0.3454, 0.9843, 0.6837], ["H", "2i", 0.3179, 0.5608, 0.7857], ["H", "2i", 0.4293, 0.6495, 0.4999], ["H", "2i", 0.433, 0.4777, 0.8876], ["H", "2i", 0.4493, 0.2175, 0.9209], ["H", "2i", 0.486, 0.6355, 0.6441], ["H", "2i", 0.4466, 0.8582, 0.9655], ["C", "2i", 0.1272, 0.7059, 0.9794], ["C", "2i", 0.2169, 0.566, 0.9727], ["C", "2i", 0.3277, 0.213, 0.0932], ["C", "2i", 0.3707, 0.5805, 0.8939], ["C", "2i", 0.4919, 0.2437, 0.0322], ["O", "2i", 0.0564, 0.7048, 0.8622], ["O", "2i", 0.0711, 0.6218, 0.3335], ["O", "2i", 0.0998, 0.3196, 0.4462], ["O", "2i", 0.1159, 0.1669, 0.7136], ["O", "2i", 0.1304, 0.8164, 0.0972], ["O", "2i", 0.1868, 0.0996, 0.0116], ["O", "2i", 0.2666, 0.8954, 0.7051], ["O", "2i", 0.2697, 0.0354, 0.3625], ["O", "2i", 0.3284, 0.2886, 0.2216], ["O", "2i", 0.381, 0.6157, 0.5725], ["Cl", "2i", 0.4922, 0.7684, 0.3431]], "relaxed_in": "r²SCAN+rVV10", "starting_structure": "a measured one from the Crystallography Open Database"}, "ground_state": {"method": "r²SCAN+rVV10", "program": "our DFT code", "energy_above_hull_meV_per_atom": 47, "magnetic_order": "ferromagnetic", "kind_of_order_is_decided_in_this_method": false}, "notes_on_the_results": {"notes": ["The remaining notes are on the crystal's structure and ground state.", "The magnetic order is undecided, since the lowest states are too close to rank with confidence.", "Beside the open 4f shell of trivalent Ce, the gap in r²SCAN+rVV10 usually opens at the 4f levels, and one of this size was typically a third of HSE06's in our tests."]}, "run_times": {"this_property": ["Our DFT code, r²SCAN+rVV10 single point with Bader charges (70 atoms, 90 k-points, spin-polarised): 5.7 min on 16 vCPUs (AMD EPYC)."]}}